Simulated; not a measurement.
{"material": "amorphous SiO₂/largely crystalline HfO₂ with an oxide layer of 50% Yb and 50% Zr, at 3.6×10¹⁴ cations/cm²", "family": "thinner and thicker dipole layers between amorphous silica and largely crystalline hafnia", "design": {"dopant": "Zr", "codopant": "Yb", "share": 50, "cations": 4}, "added_cations_1e14_per_cm2": {"Yb": 1.81, "Zr": 1.81}, "method": "Learned potentials made this structure. NEP89 quenched the two films, and PET-MAD relaxed them, and then, with every mass set to 25 u, melted the middle of the stack at 5000 K, held it at 3200 K for 4.5 ps, cooled it to 1400 K in 9 ps and then to 100 K, and relaxed it. r²SCAN in VASP at 420 eV (PAW, Γ point, dipole correction) then relaxed it for up to 12 steps, towards 0.12 eV/Å. Atoms tagged 0 stayed where the potentials put them, and those tagged 2 moved as one body. A threshold shift is the vacuum step of a blank, which is the same stack with a layer of HfO₂, less this stack's. The learned potential is poor for open 4f shells, so it melted Lu in place of Yb, and only the DFT relaxation tells the two apart. There Yb is trivalent, with its 4f electrons held in the core, so their levels are left out of the gap. Our DFT code has no PAW file of Eu, Gd or Yb with 4f in the core, so VASP calculated these cells. The undoped ones are our DFT code's. The blank's layer has as many cations as this one. What HSE06 adds to the blank is taken from a blank with eight. No cell was tested for whether bonds still join the silica to the hafnia.", "check_against_measurements": "At this dose the method failed its check. With La, Al and Y, mean shifts from the blank were 0.165 V off, where predicting no shift gives 0.166, though the three came out in the measured order. From the stack with no layer, which wasn't the check's zero, they were 0.05 V off. The measured values were interpolated or scaled from other doses, and the other elements and quantities are unchecked at this one. No measured shift was compared for Yb. No measured shift was compared for Zr.", "limits": "There is no silicon channel, gate metal or fixed charge, and the layer was put at the interface by hand. The potentials have no explicit long-range electrostatics. PET-MAD's energies favour large dipoles more than r²SCAN's do, so it probably exaggerates differences between layers. The slab's free faces can set its gap. The melt's height is fixed by an assumed volume for each oxide, which the added thickness mostly repeats.", "note": "This is one small glass. Its step scatters from glass to glass by 0.6 to 1.2 V, depending on the layer, so only the mean of many is a prediction. A state's shares are of its weight inside VASP's PAW spheres, and another division would give other shares.", "zero_of_the_shifts": "The blank only adds HfO₂ to HfO₂, which should shift nothing, yet its vacuum step lies 0.21 ± 0.05 V from that of the stack with no layer, for an unknown cause. So the zero of these shifts is unsure by about that much, and those from the blank were mostly more negative than the measured ones. This layer's mean shift is negative from the blank and positive from the stack with no layer, so the calculation doesn't show which way it moves a threshold.", "threshold_shift_of_all_cells_V": {"mean": -0.121, "standard_error": 0.069, "cells": 128, "mean_from_the_stack_with_no_layer": 0.092}, "r2SCAN": {"vacuum_step_hafnia_less_silica_eV": -1.163, "slab_gap_eV": 4.349, "highest_filled_state_shares": {"O": 0.97, "Si": 0.01, "Hf": 0.01, "Zr": 0.0, "Yb": 0.01}, "lowest_empty_state_shares": {"O": 0.15, "Si": 0.0, "Hf": 0.8, "Zr": 0.05, "Yb": 0.0}, "threshold_shift_V": 0.478, "largest_force_left_eV_per_angstrom": 0.188, "dopants": {"Yb": {"effective_coordination_number": 4.34, "oxygen_bond_angstrom": 2.16, "share_of_its_oxygens_on_Si": 0.64, "share_of_its_oxygens_on_Hf": 0.45}, "Zr": {"effective_coordination_number": 5.74, "oxygen_bond_angstrom": 2.092, "share_of_its_oxygens_on_Si": 0.08, "share_of_its_oxygens_on_Hf": 0.92}}, "Si_O_Si_bridges": 43, "oxygens_on_one_Si": 10, "O_O_bonds": 0}, "structure_from_the_learned_potentials": {"cell_angstrom": [10.5, 10.5, 28.0], "elements": "O O O Si O Si Si Si O O O O O O Si O Si Si O O O O O O Si O Si O O Si Si Si O Si O O O Si Si O O O O O O O O Si O O O Si O Si O O O O O O Si O Si O Si O Si O Si O Si O O O O O O O Hf O O O O O O Hf Hf Hf O Hf O Hf O O Hf O O O O O O O O O O Hf O O Hf O O O O Hf O Hf Hf O O O O Hf O Hf O O Hf O O O Hf Hf O O Hf Hf Hf Hf O Hf Hf O O Hf Zr Yb Zr Yb O O O O O O O", "tags": "10100011111111100111100011000101010111110011101110101110000000100111000011211211212212221111122212121121122211221111222221211221111121222221222111111111111", "positions_angstrom": [[8.108, 2.513, 13.754], [4.009, 0.845, 5.862], [2.532, 0.83, 14.49], [4.506, 9.771, 5.976], [3.148, 3.468, 6.329], [2.521, 4.906, 6.925], [3.068, 4.97, 9.875], [9.336, 2.93, 9.36], [4.983, 0.868, 15.216], [6.521, 4.124, 12.112], [3.684, 4.163, 15.429], [9.16, 0.193, 12.139], [1.647, 5.278, 10.586], [9.042, 8.051, 12.929], [3.804, 4.202, 13.854], [4.399, 2.02, 8.222], [7.486, 9.611, 6.168], [4.216, 2.174, 9.799], [2.47, 4.592, 13.046], [3.544, 0.853, 10.407], [6.345, 6.685, 11.602], [7.993, 0.663, 6.026], [10.472, 0.589, 6.411], [8.596, 8.468, 5.754], [4.38, 10.158, 11.1], [6.349, 4.921, 9.637], [9.773, 7.464, 6.309], [3.448, 8.718, 5.265], [9.188, 4.302, 8.439], [4.131, 1.156, 13.893], [3.411, 1.947, 6.924], [6.305, 5.56, 12.8], [0.634, 7.739, 5.42], [1.146, 1.722, 14.98], [2.069, 1.305, 7.582], [3.39, 8.902, 11.279], [0.822, 9.268, 12.252], [9.623, 9.203, 11.952], [1.512, 5.544, 12.192], [8.155, 3.068, 10.506], [2.666, 6.396, 6.217], [0.243, 10.16, 8.807], [9.396, 8.626, 10.414], [3.345, 3.435, 10.238], [0.119, 0.447, 15.235], [9.349, 5.873, 6.237], [5.58, 9.735, 10.032], [1.903, 8.333, 11.436], [1.337, 8.011, 9.948], [8.902, 1.745, 8.305], [5.712, 2.361, 10.365], [9.834, 4.478, 6.95], [4.609, 0.168, 12.66], [6.656, 3.63, 10.598], [0.039, 2.631, 10.337], [1.863, 9.152, 7.105], [10.144, 7.732, 7.886], [6.03, 9.548, 5.395], [9.42, 3.087, 6.145], [0.948, 4.583, 7.099], [9.185, 1.55, 6.705], [3.348, 5.159, 8.282], [5.66, 6.33, 10.128], [7.209, 9.273, 7.731], [2.166, 7.961, 5.991], [3.896, 2.444, 17.378], [10.49, 8.604, 9.226], [5.912, 9.384, 17.147], [1.078, 0.036, 7.467], [4.611, 9.432, 7.574], [5.838, 8.989, 8.529], [5.655, 7.423, 8.917], [1.178, 2.259, 16.603], [3.188, 7.822, 18.972], [1.716, 4.294, 22.682], [8.358, 7.846, 18.89], [8.63, 6.15, 17.1], [4.155, 0.785, 22.732], [9.89, 0.754, 17.302], [8.75, 9.569, 17.075], [1.751, 2.547, 20.726], [0.639, 2.596, 13.787], [1.715, 0.794, 22.679], [6.968, 7.788, 22.683], [0.604, 0.865, 18.956], [5.593, 4.288, 21.209], [0.344, 4.29, 21.207], [8.261, 6.037, 22.307], [0.671, 4.094, 18.948], [7.836, 3.663, 15.156], [0.739, 9.451, 17.14], [2.076, 6.034, 18.632], [5.893, 6.142, 17.095], [4.158, 4.287, 22.733], [5.592, 0.786, 21.21], [9.406, 0.79, 22.735], [4.199, 2.685, 13.358], [1.753, 9.538, 20.725], [8.881, 2.602, 16.828], [9.408, 4.289, 22.732], [3.137, 0.608, 18.757], [0.599, 7.815, 19.098], [9.724, 2.542, 20.917], [3.15, 4.308, 18.757], [7.477, 5.628, 13.96], [8.259, 9.537, 22.308], [9.729, 9.542, 20.919], [4.476, 2.537, 20.919], [7.31, 9.616, 18.59], [3.401, 6.194, 17.084], [7.003, 6.039, 20.724], [9.727, 6.039, 20.914], [4.891, 5.398, 13.545], [7.236, 2.669, 18.506], [5.853, 7.755, 19.127], [9.846, 7.794, 17.432], [8.258, 2.539, 22.31], [4.478, 9.536, 20.917], [7.004, 9.533, 20.726], [6.967, 4.291, 22.68], [1.717, 7.788, 22.676], [4.57, 4.409, 17.202], [1.754, 6.036, 20.72], [9.436, 6.457, 14.042], [2.029, 7.073, 12.448], [4.478, 6.036, 20.917], [0.342, 0.792, 21.209], [5.893, 0.904, 18.833], [6.408, 3.322, 16.672], [5.866, 4.277, 19.051], [2.035, 9.456, 18.666], [2.195, 2.476, 18.551], [9.409, 7.787, 22.729], [8.421, 4.319, 18.804], [0.344, 7.788, 21.204], [5.596, 7.786, 21.21], [3.008, 6.036, 22.305], [3.008, 2.538, 22.308], [4.158, 7.786, 22.733], [7.226, 6.08, 18.621], [3.009, 9.535, 22.307], [7.001, 2.537, 20.727], [6.964, 0.787, 22.68], [4.632, 7.748, 17.509], [4.583, 0.54, 17.163], [9.661, 2.17, 12.3], [9.892, 4.493, 17.358], [1.393, 9.257, 15.138], [0.667, 6.089, 17.241], [10.426, 7.702, 15.292], [4.132, 5.987, 10.544], [10.484, 5.478, 12.698], [8.385, 0.922, 18.715], [9.555, 4.674, 15.272], [3.294, 9.307, 16.763]]}, "structure_after_r2SCAN": {"cell_angstrom": [10.5, 10.5, 28.0], "elements": "O O O Si O Si Si Si O O O O O O Si O Si Si O O O O O O Si O Si O O Si Si Si O Si O O O Si Si O O O O O O O O Si O O O Si O Si O O O O O O Si O Si O Si O Si O Si O Si O O O O O O O Hf O O O O O O Hf Hf Hf O Hf O Hf O O Hf O O O O O O O O O O Hf O O Hf O O O O Hf O Hf Hf O O O O Hf O Hf O O Hf O O O Hf Hf O O Hf Hf Hf Hf O Hf Hf O O Hf Zr Yb Zr Yb O O O O O O O", "tags": "10100011111111100111100011000101010111110011101110101110000000100111000011211211212212221111122212121121122211221111222221211221111121222221222111111111111", "positions_angstrom": [[8.206, 2.424, 13.485], [4.009, 0.845, 5.862], [2.775, 0.895, 14.261], [4.506, 9.771, 5.976], [3.148, 3.468, 6.329], [2.521, 4.906, 6.925], [3.09, 4.973, 9.865], [9.364, 2.933, 9.325], [5.257, 1.044, 14.971], [6.539, 4.134, 12.074], [3.715, 4.06, 15.244], [9.204, 0.131, 11.992], [1.649, 5.323, 10.502], [8.971, 8.035, 12.914], [3.85, 4.238, 13.684], [4.399, 2.02, 8.222], [7.486, 9.611, 6.168], [4.238, 2.187, 9.796], [2.502, 4.633, 12.923], [3.565, 0.855, 10.388], [6.407, 6.7, 11.546], [7.993, 0.663, 6.026], [10.472, 0.589, 6.411], [8.596, 8.468, 5.754], [4.458, 10.185, 11.052], [6.391, 4.903, 9.602], [9.773, 7.464, 6.309], [3.448, 8.718, 5.265], [9.188, 4.302, 8.439], [4.35, 1.27, 13.684], [3.411, 1.947, 6.924], [6.359, 5.584, 12.748], [0.634, 7.739, 5.42], [1.374, 1.77, 14.686], [2.069, 1.305, 7.582], [3.443, 8.972, 11.36], [0.846, 9.208, 12.255], [9.624, 9.123, 11.923], [1.521, 5.587, 12.108], [8.213, 3.068, 10.492], [2.666, 6.396, 6.217], [0.243, 10.16, 8.807], [9.472, 8.494, 10.406], [3.362, 3.442, 10.237], [0.341, 0.494, 14.899], [9.349, 5.873, 6.237], [5.628, 9.748, 9.993], [1.972, 8.347, 11.391], [1.449, 8.077, 9.885], [8.902, 1.745, 8.305], [5.75, 2.357, 10.329], [9.834, 4.478, 6.95], [4.858, 0.233, 12.532], [6.705, 3.616, 10.573], [0.127, 2.626, 10.212], [1.863, 9.152, 7.105], [10.144, 7.732, 7.886], [6.03, 9.548, 5.395], [9.42, 3.087, 6.145], [0.948, 4.583, 7.099], [9.185, 1.55, 6.705], [3.348, 5.159, 8.282], [5.7, 6.311, 10.099], [7.209, 9.273, 7.731], [2.166, 7.961, 5.991], [4.163, 2.475, 17.137], [10.541, 8.592, 9.207], [6.159, 9.414, 16.788], [1.078, 0.036, 7.467], [4.611, 9.432, 7.574], [5.838, 8.989, 8.529], [5.655, 7.423, 8.917], [1.364, 2.328, 16.286], [3.464, 7.849, 18.584], [2.0, 4.321, 22.262], [8.628, 7.839, 18.481], [8.874, 6.238, 16.553], [4.439, 0.812, 22.312], [10.122, 0.76, 16.958], [8.995, 9.586, 16.706], [2.035, 2.574, 20.306], [0.858, 2.603, 13.469], [1.999, 0.821, 22.259], [7.252, 7.815, 22.263], [0.858, 0.88, 18.58], [5.877, 4.315, 20.789], [0.628, 4.317, 20.787], [8.545, 6.064, 21.887], [0.931, 4.108, 18.56], [8.008, 3.584, 14.874], [0.98, 9.486, 16.755], [2.335, 6.082, 18.231], [6.126, 6.151, 16.712], [4.442, 4.314, 22.313], [5.876, 0.813, 20.79], [9.69, 0.817, 22.315], [4.32, 2.776, 13.093], [2.037, 9.565, 20.305], [9.07, 2.567, 16.505], [9.692, 4.316, 22.312], [3.369, 0.622, 18.399], [0.885, 7.842, 18.696], [10.008, 2.568, 20.497], [3.396, 4.37, 18.408], [7.547, 5.591, 13.878], [8.543, 9.564, 21.888], [10.013, 9.569, 20.499], [4.76, 2.564, 20.499], [7.568, 9.62, 18.198], [3.647, 6.228, 16.696], [7.287, 6.066, 20.303], [10.011, 6.066, 20.493], [4.928, 5.467, 13.477], [7.503, 2.678, 18.138], [6.132, 7.774, 18.715], [10.114, 7.835, 17.058], [8.542, 2.566, 21.89], [4.762, 9.563, 20.497], [7.288, 9.56, 20.306], [7.251, 4.318, 22.259], [2.001, 7.814, 22.256], [4.797, 4.429, 16.891], [2.038, 6.062, 20.3], [9.472, 6.463, 14.016], [2.134, 7.08, 12.377], [4.762, 6.063, 20.496], [0.626, 0.819, 20.789], [6.163, 0.918, 18.489], [6.599, 3.308, 16.352], [6.141, 4.309, 18.668], [2.3, 9.472, 18.256], [2.444, 2.516, 18.204], [9.693, 7.814, 22.309], [8.671, 4.385, 18.337], [0.629, 7.815, 20.784], [5.88, 7.813, 20.79], [3.293, 6.063, 21.885], [3.292, 2.565, 21.888], [4.442, 7.813, 22.313], [7.492, 6.117, 18.184], [3.293, 9.562, 21.887], [7.285, 2.564, 20.306], [7.249, 0.814, 22.259], [4.88, 7.776, 17.118], [4.833, 0.571, 16.862], [9.792, 2.082, 12.134], [10.166, 4.489, 16.949], [1.596, 9.274, 14.727], [0.898, 6.1, 16.87], [10.66, 7.744, 14.99], [4.176, 5.968, 10.535], [10.494, 5.603, 12.583], [8.636, 0.916, 18.362], [9.76, 4.546, 14.922], [3.554, 9.329, 16.408]]}, "run_times": ["melt and quench of 2 cells with the learned potential PET-MAD, 64 runs (155 atoms): 2,494 to 3,785 s each on 4 vCPUs (AMD EPYC, Intel Xeon).", "r²SCAN relaxation in VASP, 128 runs (155 atoms): 905 to 5,719 s each on 16 vCPUs (AMD EPYC, Intel Xeon).", "HSE06 single point in VASP, 4 runs (155 atoms): 1,157 to 1,692 s each on 16 vCPUs (AMD EPYC, Intel Xeon)."]}